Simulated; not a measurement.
{"formula": "C6H13FO5", "space_group": "P2_1", "property": "effective masses", "method": {"name": "r²SCAN+rVV10 without spin–orbit coupling or phonons, as the bare bands' conductivity masses, averaged over each edge's carriers at 300 K", "program": "The DFT code and BoltzTraP2 26.3.1"}, "notes": ["A carrier's mass is the harmonic mean over directions.", "The distance to the next band is the least at one k-point, among the states within 0.1 eV of the edge.", "Coordinates of k are in the reciprocal axes of the conventional cell.", "The remaining notes are on the crystal's structure and ground state.", "In a crystal of molecules, the gap in r²SCAN+rVV10 was typically 35 to 45% narrower than by G₀W₀ in our tests."], "structure": {"cell": {"a": 4.695, "b": 8.439, "c": 9.722, "beta": 103.85}, "sites": [["C", "2a", 0.0328, 0, 0.4296], ["C", "2a", 0.1589, 0.0239, 0.3026], ["C", "2a", 0.1592, 0.9606, 0.6954], ["C", "2a", 0.2783, 0.9697, 0.5625], ["C", "2a", 0.2859, 0.9061, 0.9592], ["C", "2a", 0.4026, 0.9279, 0.8277], ["H", "2a", 0.0002, 0.863, 0.6824], ["H", "2a", 0.087, 0.6069, 0.5541], ["H", "2a", 0.1382, 0.5878, 0.2405], ["H", "2a", 0.0929, 0.2806, 0.6317], ["H", "2a", 0.1045, 0.8217, 0.9384], ["H", "2a", 0.2046, 0.0191, 0.9901], ["H", "2a", 0.2508, 0.9155, 0.2697], ["H", "2a", 0.3237, 0.1178, 0.3208], ["H", "2a", 0.3455, 0.4209, 0.8919], ["H", "2a", 0.4336, 0.0694, 0.575], ["H", "2a", 0.4283, 0.3434, 0.5028], ["H", "2a", 0.4698, 0.6515, 0.1284], ["H", "2a", 0.4844, 0.3192, 0.1897], ["O", "2a", 0.0176, 0.1069, 0.7085], ["O", "2a", 0.1771, 0.375, 0.5968], ["O", "2a", 0.3815, 0.5505, 0.1479], ["O", "2a", 0.4228, 0.8247, 0.5515], ["O", "2a", 0.495, 0.3419, 0.9268], ["F", "2a", 0.0704, 0.5725, 0.8137]], "relaxed_in": "r²SCAN+rVV10", "starting_structure": "a measured one from the Crystallography Open Database"}, "values": {"electron_mass_mₑ": 3.2, "electron_masses_by_direction_mₑ": {"along b": 1.9, "at 11° from a": 2.8, "at 11° from the normal to the ab plane": 18}, "electron_density_of_states_mass_mₑ": 4.3, "effective_density_of_conduction_states_at_300_K_per_cm3": 2.3e+20, "conduction_bottom_at": "zone-boundary point k = (0, 0, 0.5)", "distance_to_the_next_conduction_band_eV": 0.26, "hole_mass_mₑ": 6.4, "hole_masses_by_direction_mₑ": {"at 15° from [101]": 3.0, "at 24° from [10−1]": 9.9, "along b": 30}, "hole_density_of_states_mass_mₑ": 8.4, "effective_density_of_valence_states_at_300_K_per_cm3": 6.2e+20, "valence_top_at": "Γ", "distance_to_the_next_valence_band_eV": 0.0}, "ground_state": {"method": "r²SCAN+rVV10", "program": "dft", "energy_above_hull_meV_per_atom": 197, "magnetic_order": "none"}, "notes_on_the_results": {"notes": ["The remaining notes are on the crystal's structure and ground state.", "Its volume ends 5% smaller than in the measured structure from which it began. The calculation leaves out thermal and zero-point expansion."], "on_the_method": {"known_error": "We have no test on crystals of molecules or on bands as narrow as its electrons' and holes', whose masses depend strongly on the functional, and whose real carriers often hop as small polarons."}}, "run_times": {"this_property": ["r²SCAN+rVV10 single point with band energies, 7 runs (50 atoms, 36 k-points): from 6 s (bands at 1 k-point) to 2.0 min (bands at 255 k-points) on 16 vCPUs, summing to 6.2 min.", "BoltzTraP2, band interpolation and Boltzmann transport (50 atoms, 6 bands, 659 irreducible k-points): 22 s on 4 vCPUs (AMD EPYC).", "Together these used 1.7 vCPU-hours."]}}